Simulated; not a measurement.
{"formula": "PtAsO4", "space_group": "I4_1md", "property": "electric field gradients and quadrupole couplings", "method": {"name": "r²SCAN", "program": "dft", "known_error": "In our tests on 74 crystals, 83 quadrupole couplings of various elements lay typically 10% from the measured ones, and within 25% four times in five, though small ones can be far off."}, "notes": ["The gradients are for atoms at rest. Vzz is the tensor's principal value of largest size. A coupling is the size of eQVzz/h, for the isotope's tabulated quadrupole moment Q (Stone, IAEA, INDC(NDS)-0833, 2021). A site's number counts its element's sites in the structure's order.", "Spin–orbit coupling is left out, which can move the gradients at and beside Pt. In our tests it moved some heavy elements' by next to nothing, and Bi's in Bi₂Se₃ by over half."], "caution": "Some of these results are doubtful; see the notes after them.", "structure": {"cell": {"a": 6.544, "c": 6.058}, "sites": [["Pt", "4a", 0, 0, 0], ["As", "4a", 0, 0, 0.4965], ["O", "8b", 0, 0.189, 0.2624], ["O", "8b", 0, 0.1935, 0.7372]], "relaxed_in": "r²SCAN", "starting_structure": "a calculated one from the Alexandria database"}, "values": {"sites": {"Pt": {"Vzz_1e21_V_per_m2": null}, "As": {"Vzz_1e21_V_per_m2": 6.95, "asymmetry": 0.72, "Vzz_axis": "at right angles to c (towards a neighbouring O)", "isotope": "75As", "quadrupole_coupling_size_MHz": 52.3, "highest_NQR_line_MHz": 28.3}, "O1": {"Vzz_1e21_V_per_m2": -18.6, "asymmetry": 0.26, "isotope": "17O", "quadrupole_coupling_size_MHz": 11.5, "highest_NQR_line_MHz": 3.42}, "O2": {"Vzz_1e21_V_per_m2": -17.0, "asymmetry": 0.22, "isotope": "17O", "quadrupole_coupling_size_MHz": 10.5, "highest_NQR_line_MHz": 3.13}}}, "ground_state": {"method": "r²SCAN", "program": "dft", "energy_above_hull_meV_per_atom": 152, "magnetic_order": "none"}, "notes_on_the_results": {"notes": ["In 10²¹ V/m², Vzz comes out as −15.6 (asymmetry 0.22) at Pt. That isn't given as a value, since it's what is left of large parts that cancel, on which our codes have disagreed.", "By Löwdin's projections, As's p orbital along the axis of Vzz holds 0.65 electrons, and the two across it 0.64 each on average. These counts move charge from anions to cations, so they compare only between sites with like neighbours, and to about 0.03 electron. In our tests an imbalance of under 0.2 electron followed the gradient poorly.", "At O1 and O2, a coarser mesh of k-points may change the gradient by up to a quarter, or by 0.04 × 10²¹ V/m² where it is small."]}, "run_times": {"this_property": ["r²SCAN single point with electric field gradients (12 atoms, 1,372 k-points): 11 s on 16 vCPUs (AMD EPYC).", "r²SCAN single point with electric field gradients (12 atoms, 9×9×9 k-mesh): 19 s on 4 vCPUs (AMD EPYC).", "r²SCAN single point (12 atoms, 9×9×9 k-mesh): 25 s on 4 vCPUs (AMD EPYC).", "Together these used 5.9 vCPU-minutes."]}}